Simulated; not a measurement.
{"formula": "AmS2Cl2", "space_group": "C2/m", "property": "magnetic ordering temperature, exchange couplings and magnons", "method": {"name": "r²SCAN+rVV10 fit to collinear orders' energies, with a classical Monte Carlo", "program": "The DFT code and UppASD 6.0.2", "known_error": "Our tests had too few crystals with such spins to give its error."}, "notes": ["The couplings are from the energies of collinear orders, with the relaxed crystal held. 19 runs were made, in cells of up to 20 atoms. The k-meshes have 40 to 80 points.", "The Curie–Weiss temperature is much rougher than an ordering temperature, and can have the wrong sign where couplings compete.", "With the same couplings, quantum spins S would have mean-field and Curie–Weiss temperatures (S + 1)/S times as large as these classical ones.", "The remaining notes are on the crystal's structure and ground state.", "Nearly all the compounds of Am from which the hull is built are copies of like elements' compounds, so a missing competing phase is likelier than usual.", "A partly filled 5f shell has several states in r²SCAN, and a calculation can end in one that is up to 0.1 eV per atom above the lowest, with another gap and another ranking of the magnetic orders. In our tests against measurement, r²SCAN bound trivalent americium too weakly, by about 0.8 eV for each Am atom, and tetravalent by 0.4. So it can make americium divalent where it really isn't.", "The ground state's moments on americium are the spins alone, without the orbital moments that spin–orbit coupling brings. In trivalent americium, the usual kind, the orbital moment cancels the spin, so americium may really have no moment.", "r²SCAN puts the filled 5f levels of americium too high and the empty ones too low, so the real gap may be much wider than r²SCAN's, as it was by 1.5 to 2 eV in our tests of three dioxides.", "The ground state's two gaps alone don't show whether spin–orbit coupling has inverted the bands.", "With spin–orbit coupling a gap in r²SCAN+rVV10 is usually too narrow, unless the bands are inverted, so it needn't be nearer the real one than the gap without.", "r²SCAN+rVV10 can choose the wrong magnetic order, or give one to a crystal that really has none."], "caution": "Some of these results are doubtful; see the notes after them.", "values": {"neel_temperature_K": null}, "structure": {"cell": {"a": 6.896, "b": 12.66, "c": 6.839, "beta": 116.78}, "sites": [["Am", "4g", 0, 0.1554, 0], ["S", "4i", 0.1694, 0, 0.3441], ["S", "4i", 0.3322, 0, 0.1656], ["Cl", "8j", 0.217, 0.1922, 0.7562]], "relaxed_in": "r²SCAN+rVV10", "starting_structure": "a guess, made by putting other elements into another crystal's structure, with its cell estimated from like compounds, by learned potentials and a fit to DFT's volumes"}, "ground_state": {"method": "r²SCAN+rVV10", "program": "dft", "energy_above_hull_meV_per_atom": 124, "magnetic_order": "antiferromagnetic"}, "notes_on_the_results": {"notes": ["The fit is too poor for any of the figures below to be given as a value. Such a misfit comes from couplings of more than two spins, from orbitals that are filled differently in different orders, or from longer couplings than could be fitted.", "They are fitted to E = −Σ J e·e over pairs of unit vectors, so a positive J favours parallel spins. There are 7 couplings, out to 7.2 Å, which take in those of longer bonds. Of the couplings, 4 are too small to tell from none, and taken as none. The fit misses the energies by 8.6 meV per spin, where those energies span 67 meV per spin. The spins are Am 5.1 μB, by the orders' net moments. Spin–orbit coupling is left out, and the functional describes the f moments of Am badly, so what follows may be far from the truth.", "The chief couplings in meV, each with the first atom's number of such neighbours and how their spins lie: Am–Am +24.3 (1 at 3.93 Å, parallel), +6.7 (2 at 4.20 Å, parallel), −12.7 (2 at 7.20 Å, opposed).", "All of one atom's couplings add up to: Am +63.1 meV. In such a sum each counts as positive where it favours this order. In the model, parallel spins lie 25 meV per spin above this order, with the structure held.", "In the model this order is stable against every small turn, so no spiral, canting or other order lies lower.", "In a classical Monte Carlo (UppASD) it orders at 145 K, against 244 K in mean field. The Curie–Weiss temperature is +48 K for these classical spins.", "Magnons, by UppASD's linear spin-wave theory without anisotropy: their band is 39 meV wide, and long waves travel at 11 km/s in the fastest direction and 3.1 in the slowest."]}, "run_times": {"this_property": ["r²SCAN+rVV10 single point, 19 runs (spin-polarised): from 12 s (10 atoms, 80 k-points) to 3.5 min (20 atoms, 40 k-points) on 16 vCPUs, summing to 17 min.", "UppASD, classical Heisenberg Monte Carlo temperature scan with the model's ground state and spin waves (4 spins and 10 couplings per cell, supercells of some thousands of spins): 17 s on 16 vCPUs (AMD EPYC).", "Together these used 4.6 vCPU-hours."]}}